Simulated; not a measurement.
{"formula": "Dy5Pd2In4", "space_group": "Pbam", "property": "electric field gradients and quadrupole couplings", "method": {"name": "r²SCAN", "program": "our DFT code", "known_error": "In our tests on 74 crystals, 83 quadrupole couplings of various elements lay typically 10% from the measured ones, and within 25% four times in five, though small ones can be far off."}, "notes": ["The gradients are for atoms at rest. Vzz is the tensor's principal value of largest size. A coupling is the size of eQVzz/h, for the isotope's tabulated quadrupole moment Q (Stone, IAEA, INDC(NDS)-0833, 2021). A site's number counts its element's sites in the structure's order.", "Spin–orbit coupling is left out, which can move the gradients at and beside In. In our tests it moved some heavy elements' by next to nothing, and Bi's in Bi₂Se₃ by over half.", "The gradient at Pd is what is left of large parts that cancel. In our repeats of gradients over 0.3 × 10²¹ V/m² that passed our other checks, our DFT code's and VASP's sizes differed by over a quarter at 3 of 36 sites of Pd and 12 of 55 of Pt.", "In our tests on five metals of lanthanides with 4f in the core, each relaxed in both codes, our DFT code's and VASP's gradients at atoms other than the lanthanide and Pt differed by up to a quarter, and small ones and their asymmetries by more.", "Any hyperfine field from the 4f moments of Dy is left out.", "The remaining notes are on the crystal's structure and ground state.", "Dy is calculated as trivalent, with its 4f electrons held in the core, so their moment and levels are left out. Its PAW file is pslibrary's, regenerated with an added f projector that was set by agreement with VASP."], "caution": "Some of these results are doubtful; see the notes after them.", "structure": {"cell": {"a": 8.021, "b": 18.163, "c": 3.635}, "sites": [["Dy", "2a", 0, 0, 0], ["Dy", "4g", 0.1175, 0.417, 0], ["Dy", "4g", 0.2435, 0.2199, 0], ["Pd", "4h", 0.0269, 0.3046, 0.5], ["In", "4h", 0.0758, 0.8502, 0.5], ["In", "4h", 0.2096, 0.5687, 0.5]], "relaxed_in": "r²SCAN", "starting_structure": "a calculated one from the Materials Project"}, "values": {"sites": {"Dy1": {"Vzz_1e21_V_per_m2": null}, "Dy2": {"Vzz_1e21_V_per_m2": null}, "Dy3": {"Vzz_1e21_V_per_m2": null}, "Pd": {"Vzz_1e21_V_per_m2": 12.9, "asymmetry": 0.42, "isotope": "105Pd", "quadrupole_coupling_size_MHz": 206, "highest_NQR_line_MHz": 59.8}, "In1": {"Vzz_1e21_V_per_m2": -9.84, "asymmetry": 0.43, "Vzz_axis": "towards a neighbouring Pd", "isotope": "115In", "quadrupole_coupling_size_MHz": 184, "highest_NQR_line_MHz": 30.1}, "In2": {"Vzz_1e21_V_per_m2": -9.39, "asymmetry": 0.4, "Vzz_axis": "towards a neighbouring Pd", "isotope": "115In", "quadrupole_coupling_size_MHz": 175, "highest_NQR_line_MHz": 28.8}}}, "ground_state": {"method": "r²SCAN", "program": "our DFT code", "energy_above_hull_meV_per_atom": 0, "magnetic_order_without_4f_moments": "none"}, "notes_on_the_results": {"notes": ["In 10²¹ V/m², Vzz comes out as +4.98 (asymmetry 0.69) at Dy1, +4.33 (asymmetry 0.07) at Dy2 and +11.8 (asymmetry 0.24) at Dy3. That isn't given as a value, since the 4f electrons are frozen as a round shell, which leaves out their own gradient.", "By Löwdin's projections, In1's p orbital along the axis of Vzz holds 0.91 electrons, and the two across it 0.75 each on average; In2's p orbital along the axis of Vzz holds 0.90 electrons, and the two across it 0.76 each on average. These counts move charge from anions to cations, so they compare only between sites with like neighbours, and to about 0.03 electron. In our tests an imbalance of under 0.2 electron followed the gradient poorly.", "At Pd, a coarser mesh of k-points may change the gradient by up to a quarter, or by 0.04 × 10²¹ V/m² where it is small."]}, "run_times": {"this_property": ["Our DFT code, r²SCAN single point with electric field gradients, 2 runs (22 atoms): 29 s (180 k-points) and 45 s (360 k-points) on 16 vCPUs (AMD EPYC).", "Our DFT code, r²SCAN single point (22 atoms, 180 k-points): 47 s on 16 vCPUs (AMD EPYC).", "Together these used 32 vCPU-minutes."]}}